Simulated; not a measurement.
{"title": "A matched pair for the selective deposition of Ru: Ru(tmm)(CO)₃, with aniline as the inhibitor, on O-covered W and on SiO₂", "precursor": "Ru(tmm)(CO)₃ [tricarbonyl(trimethylenemethane)ruthenium]", "inhibitor": "aniline", "series": ["Selective deposition: Ru(tmm)(CO)₃ [tricarbonyl(trimethylenemethane)ruthenium], after aniline, on two surfaces. The first is each member in turn, and the second is amorphous SiO₂ with 4.1 OH per nm²"], "method": "Plane-wave PAW DFT, on periodic slabs. Learned potentials quenched any glass and proposed the poses and paths, and r²SCAN+rVV10 refined the lowest, so it gives the structures, bond lengths and charges. The other functionals' energies are single points on those structures, with hybrids only where the slab has a gap. A lower pose or path may exist, and only a few sorts of first reaction were searched. On a layer those were up to three sorts at what is left of the surface, and one attack on the inhibitor.", "known_errors": "Such calculations failed our test of whether they predict a measured selectivity. A kinetic rule, which we fixed beforehand, turned their energies into a call of growth on one surface, on the other, or with no selectivity. It was right for 22 of 50 published cases (44%), where always saying “no selectivity” is right for 25. Of the 25 selective cases it got 6 and had 3 backwards, and it called 9 of the other 25 selective. Where all the functionals agreed it was right for 19 of 38. On 24 further cases it got 11, as does that same guess. This tests the slabs, the energies and that rule together, and says nothing of any one energy's accuracy. The simpler comparisons of rates that are given here weren't tested themselves, and neither they nor the methods' agreement should be read as a forecast of whether or where a film grows. Each surface is one small, ideal patch, which is taken to stay as it is. A rate is that of the most reactive site that was found, however scarce, so a face with few such sites can seem as reactive as one with many. Steps, grain boundaries, dirt, later reactions, the precursor's decomposition in the gas and the growth of nuclei are left out, so a ratio of first steps' rates isn't a film's selectivity. This method's transition states missed our check against measurements: r²SCAN+rVV10 put 18 of 19, mostly of small molecules on silicon and metals, lower against the gas than experiments do, and was off by 0.38 eV on average (76% of their mean size, or 3.7 decades in a rate at 250 °C), and rev-vdW-DF2 by 0.30 eV (59%). A second check judged r²SCAN+rVV10's mean errors by pass marks that we fixed beforehand. Its measurements are mostly of small molecules, and its desorptions mostly of weakly bound ones, near 200 K. The 55 free-energy barriers to desorption from metals were 22% off, mostly too high, which passes, but is no better than guessing one value for all (rev-vdW-DF2 was 30% off, mostly too low, and misses). Without Au and Ag r²SCAN+rVV10's error is 32%, which would miss. The 31 on bare oxides and graphite were 18% off, which passes (rev-vdW-DF2 was 29% off, and misses). The 20 prefactors of desorption were 1.5 decades off, mostly too high, which only just passes, but is no better than guessing one value for all. The 16 free-energy barriers to a first reaction on metals were 26% off, mostly too low, which misses (rev-vdW-DF2 was 26% off, mostly too low, and misses). The 14 free-energy barriers to a layer's decomposition on metals were 51% off, mostly too high, which misses, and is no better than guessing one value for all (rev-vdW-DF2 was 50% off, and misses). The worst was four times too high, in a perfect layer that left its fragments no free site, and 3 more layers gave no value. The 10 chances that a precursor reacts at a collision were 4.2 decades off, too high in 8, which misses, and is no better than guessing one value for all (rev-vdW-DF2 was 4.0 decades off, too high in 8, and misses). About half of those references are our estimates from the dose that saturates a face, whereas the calculation is for its best site. The 12 chances that H₂ or CH₄ reacts at a collision with a metal were 1.6 decades off, too high in 12, which passes (rev-vdW-DF2 was 1.0 decades off, too high in 10, and passes). The 43 full layers' densities were 27% off, which misses. On metals the outcome was right for 42 of 43 molecules that react on heating, and 18 of 27 that leave whole, which misses. Another 5 of its slowest cases hadn't ended. No rate was checked for a precursor of Mo, Ru or Hf, on a native oxide, or for any precursor on a layer. The SiO₂ slab isn't in its lowest form. The values here count from the slab as it was prepared, unless they say otherwise.", "definitions": "Energies are electronic ones, in eV, with no zero-point term. A binding energy, a top and a reaction energy count from the surface and the molecule apart, and are negative where they lie lower. A reaction's top is its highest saddle, or what stands in for one, and its products may lie higher still. Its barrier is that top above the whole molecule's bound state, as it's given. No barrier was searched between that state and the gas or a path's start, so the desorption barrier is taken as the binding's size. A reaction's values are those of the site where its path was followed, and its product may lie lower at another. A table of the fastest reaction's rates takes each method's own fastest at each temperature. But on a layer each reaction's way in from the gas was followed too, and gives the top where it's the harder step. A star marks what is bound to the surface, and ·H a molecule or ligand that has taken up a hydrogen.", "rates": {"about": "Rates are by transition-state theory, from each named method's energies on r²SCAN+rVV10's structures, with a value for each temperature. The spread is the range of the methods' logarithms. rev-vdW-DF2 and optB88-vdW are close kin, so their agreement shows little. Gases are ideal, with their translation, rigid rotation, symmetry number and spin. Calculated vibrations are r²SCAN+rVV10's harmonic ones, of the whole molecule and of the surface's light atoms that it engages. A small imaginary one counts as real, and any under 50 cm⁻¹ is raised to that. Estimated vibrations come from a rule of ours, which turns a gas's rigid motions into soft vibrations and is fitted to calculated ones, so their prefactors are only typical ones. On 919 calculated states, most of them outside that fit, it misses the free energy's thermal part by 12% on average (about 13-fold in a rate at 280 °C), and by far more with bulky ligands, so it's shifted to match a like calculated state where there is one. For a bulky precursor that is bonded or reacting on an insulator's layer, that shift instead comes from fits of ours to how tightly its structure is held, made on about 4,000 calculated states. With each face left out in turn, they miss those states' thermal part by 5% on average (about threefold in a rate at 250 °C). They're less sure in the most crowded states, and at a top that is no saddle. On a conductor's layer the same fits are used, and are less sure, since they were made on insulators. They're corrected there by half of their mean miss on the clean face, for that precursor or else for others. Every site is taken to cover 0.2 nm², to match the calculated one, to ignore its neighbours and to trap each molecule that strikes it while it's empty. Desorption follows from that by detailed balance. “At once” marks a constant over kT/h, about 10¹³ s⁻¹, where this theory fails and no spread is given. A reaction's rate is how fast an unreacted site is converted for good, if that were its only reaction. A product can fall back until its by-product leaves, or until a further step uses it up, which is assumed to take a second. Only the time that a site spends unreacted is counted, so a rate can exceed that step's. An H atom that splits off an arriving molecule on a metal is assumed not to return. The rate includes the wait for a molecule, so it can't exceed the collisions, and methods that all reach that limit may still differ on the barrier. Tunnelling, other conformers and a weakly bound molecule's free gliding are left out, so the spread isn't the whole error. These are single steps on an ideal face, and not rates of growth.", "celsius": [150, 250, 350], "pressures_Pa": {"precursor": 10, "inhibitor": 100}}, "surfaces": {"O-covered W": {"is": "W(110), with half a layer of O in threefold hollows (2×1)", "work_function_eV": {"r²SCAN+rVV10": 5.13}}, "SiO₂": {"is": "amorphous SiO₂ with 4.1 OH per nm²", "note": "This is one patch of 1.5 nm² of one glass, whose sites differ from each other and from other patches'. It has strained small rings, and hollows about 5 Å deep.", "its_form_here": "These are the values of another form of the surface, 0.02 eV below the prepared one in r²SCAN+rVV10, to which it relaxed once a molecule was taken off.", "slab's_band_edges_from_the_vacuum_eV": {"r²SCAN+rVV10": {"highest_filled": -7.92, "lowest_empty": -1.73}, "HSE06-D3(BJ)": {"highest_filled": -8.86, "lowest_empty": -1.55}}}}, "precursor_on_the_clean_surfaces": {"O-covered W": {"cell": "1.13 nm², 72 atoms before the gas, 3×3 k-points and 540 eV", "doubts": ["Some of these results are doubtful; see the notes after them."], "whole_molecule": {"held_by": "3 bonds between its C and the face's W, 3 bonds between its O and the face's W and 1 bond between its Ru and the face's W", "shortest_distances_Å": {"its C to the face's W": 2.18, "its O to the face's W": 2.1, "its Ru to the face's W": 3.07}, "its_most_stretched_bond": "C–O, by 21%", "bader_charge_of_the_bound_molecule_e": -1.36, "binding_energy_eV": {"r²SCAN+rVV10": -1.16, "rev-vdW-DF2": -0.77, "optB88-vdW": -0.75, "spread": "0.41 eV (35%)"}, "vibrations": "calculated", "desorption": {"log10_prefactor_per_second_at_250_C": 19.5, "log10_rate_constant_per_second": {"r²SCAN+rVV10": [6.1, 8.7, 10.4], "rev-vdW-DF2": [10.8, 12.5, "at once"], "optB88-vdW": [11.0, 12.6, "at once"], "spread": [4.9, 3.9, null]}}}, "fastest_reaction_by_r²SCAN+rVV10_at_250_C": {"equation": "Ru(tmm)(CO)₃ → Ru(CO)₃* + tmm*", "doubts": ["Some of these results are doubtful; see the notes after them."], "sort": "scission of its Ru–tmm bond", "lengths_at_its_top_Å": {"Ru–C, parting": 2.18}, "bader_charge_of_the_gas's_atoms_at_its_end_e": -0.6, "reaction_energy_eV": {"r²SCAN+rVV10": -2.47, "rev-vdW-DF2": -1.96, "optB88-vdW": -1.99, "spread": "0.51 eV (21%)"}, "vibrations": "calculated", "log10_prefactor_per_second_at_250_C": 14.7, "notes_on_the_results": {"doubts": ["One of its bonds parts where no saddle was located, so its saddle is that of another stage.", "Its saddle is very loose, or another motion's.", "Its reaction energy is that of a lower form of the product, to which no way was calculated."]}}, "other_reactions": [{"equation": "Ru(tmm)(CO)₃ → Ru(tmm)(CO)₂* + CO*", "doubts": ["Some of these results are doubtful; see the notes after them."], "r²SCAN+rVV10": {"reaction_energy_eV": -1.45}, "notes_on_the_results": {"doubts": ["At 250 °C its product mostly falls back.", "Another proposed path, which might be lower, came to nothing in DFT.", "Its saddle is very loose, or another motion's."]}}, {"equation": "Ru(tmm)(CO)₃ → C₇H₅O₃Ru* + H*, by C–H scission, on the face's metal atoms", "doubts": ["Some of these results are doubtful; see the notes after them."], "r²SCAN+rVV10": {"reaction_energy_eV": -1.25}, "notes_on_the_results": {"doubts": ["Its saddle is very loose, or another motion's."]}}], "notes_on_the_results": {"doubts": ["The bound molecule has a bond far longer than in the gas (C–O, by 21%), so it's only loosely called whole.", "The lowest pose, at -1.60 eV in r²SCAN+rVV10, has one of the molecule's own bonds open. It isn't taken as the bound molecule, as a reaction's path opens such a bond on its way. That can be easy, and a molecule that settles in that pose is held more firmly, and may face higher barriers, than is given."]}}, "SiO₂": {"cell": "1.45 nm², 101 atoms before the gas, 1×1 k-points and 540 eV", "whole_molecule": {"held_by": "1 hydrogen bond between its O and the face's H", "shortest_distances_Å": {"its O to the face's H": 2.04}, "bader_charge_of_the_bound_molecule_e": 0.04, "binding_energy_eV": {"r²SCAN+rVV10": -0.86, "rev-vdW-DF2": -0.73, "optB88-vdW": -1.06, "HSE06-D3(BJ)": -0.93, "ωB97M-V": -0.89, "spread": "0.33 eV (38%)"}, "vibrations": "calculated", "desorption": {"log10_prefactor_per_second_at_250_C": 17.6, "log10_rate_constant_per_second": {"r²SCAN+rVV10": [8.8, 10.5, 11.6], "rev-vdW-DF2": [10.3, 11.7, 12.7], "optB88-vdW": [6.3, 8.5, 9.9], "HSE06-D3(BJ)": [7.9, 9.8, 11.0], "ωB97M-V": [8.4, 10.2, 11.4], "spread": [4.0, 3.2, 2.8]}}}, "fastest_reaction_by_r²SCAN+rVV10_at_250_C": {"equation": "O–H* + Ru(tmm)(CO)₃ → O–Ru(CO)₃(tmm·H)*", "doubts": ["Some of these results are doubtful; see the notes after them."], "sort": "addition of the face's O–H to its tmm ligand and its Ru", "lengths_at_its_top_Å": {"O–H, parting": 1.51, "H–C, forming": 1.3, "Ru–O, forming": 3.41}, "bader_charge_of_the_gas's_atoms_at_its_end_e": 0.73, "reaction_energy_eV": {"r²SCAN+rVV10": -1.23, "rev-vdW-DF2": -1.05, "optB88-vdW": -1.39, "HSE06-D3(BJ)": -1.19, "ωB97M-V": -1.33, "spread": "0.34 eV (28%)"}, "vibrations": "calculated", "log10_prefactor_per_second_at_250_C": 12.0, "notes_on_the_results": {"doubts": ["By r²SCAN+rVV10 at 250 °C its product mostly falls back, so its rate rests on the assumed further step, and would be higher if that is quicker.", "Its reaction energy is that of a lower form of the product, to which no way was calculated."]}}, "other_reactions": [{"equation": "Ru(tmm)(CO)₃ → Ru(tmm)(CO)₂* + CO", "doubts": ["Some of these results are doubtful; see the notes after them."], "r²SCAN+rVV10": {"reaction_energy_with_the_by_product_in_the_gas_eV": 0.93}, "notes_on_the_results": {"doubts": ["Its saddle is very loose, or another motion's."]}}]}}, "inhibitor_on_the_clean_surfaces": {"O-covered W": {"cell": "1.13 nm², 72 atoms before the gas, 3×3 k-points and 540 eV", "whole_molecule": {"held_by": "1 bond between its N and the face's W", "shortest_distances_Å": {"its N to the face's W": 2.38}, "its_most_stretched_bond": "N–C, by 4%", "bader_charge_of_the_bound_molecule_e": 0.15, "binding_energy_eV": {"r²SCAN+rVV10": -1.35, "rev-vdW-DF2": -1.18, "optB88-vdW": -1.31, "spread": "0.17 eV (13%)"}, "vibrations": "calculated", "desorption": {"log10_prefactor_per_second_at_250_C": 18.0, "log10_rate_constant_per_second": {"r²SCAN+rVV10": [3.4, 6.2, 8.1], "rev-vdW-DF2": [5.4, 7.9, 9.5], "optB88-vdW": [3.9, 6.6, 8.4], "spread": [2.0, 1.7, 1.4]}}}, "fastest_reaction_by_r²SCAN+rVV10_at_250_C": {"equation": "aniline → NHPh* + H*, by N–H scission, with the H going to the face's O", "doubts": ["Some of these results are doubtful; see the notes after them."], "sort": "scission of its N–H bond at the face's O", "lengths_at_its_top_Å": {"N–H, parting": 1.47, "H–O, forming": 1.08}, "bader_charge_of_the_gas's_atoms_at_its_end_e": 0.17, "reaction_energy_eV": {"r²SCAN+rVV10": -0.84, "rev-vdW-DF2": -0.61, "optB88-vdW": -0.67, "spread": "0.23 eV (27%)"}, "vibrations": "calculated and estimated", "log10_prefactor_per_second_at_250_C": 12.6, "notes_on_the_results": {"doubts": ["By r²SCAN+rVV10 at 250 °C its H could return within a second, so its rate holds only if that H is carried off.", "Its reaction energy is that of a lower form of the product, to which no way was calculated."]}}, "other_reactions": [{"equation": "aniline → C₆H₆N* + H*, by C–H scission, on the face's metal atoms", "doubts": ["Some of these results are doubtful; see the notes after them."], "r²SCAN+rVV10": {"reaction_energy_eV": -1.36}, "notes_on_the_results": {"doubts": ["Its reaction energy is that of a lower form of the product, to which no way was calculated."]}}, {"equation": "aniline → NHPh* + H*, by N–H scission, on the face's metal atoms", "r²SCAN+rVV10": {"reaction_energy_eV": -1.94}}, {"equation": "aniline → C₆H₆N* + H*, by C–H scission, with the H going to the face's O", "r²SCAN+rVV10": {"reaction_energy_eV": -0.38}, "notes_on_the_results": {"doubts": ["At 250 °C its product mostly falls back."]}}]}, "SiO₂": {"cell": "1.45 nm², 101 atoms before the gas, 1×1 k-points and 540 eV", "whole_molecule": {"held_by": "1 hydrogen bond between its N and the face's H", "shortest_distances_Å": {"its N to the face's H": 1.73}, "bader_charge_of_the_bound_molecule_e": 0.11, "binding_energy_eV": {"r²SCAN+rVV10": -1.13, "rev-vdW-DF2": -1.03, "optB88-vdW": -1.3, "HSE06-D3(BJ)": -1.16, "ωB97M-V": -1.17, "spread": "0.27 eV (24%)"}, "vibrations": "calculated", "desorption": {"log10_prefactor_per_second_at_250_C": 17.4, "log10_rate_constant_per_second": {"r²SCAN+rVV10": [5.1, 7.5, 9.0], "rev-vdW-DF2": [6.3, 8.5, 9.9], "optB88-vdW": [3.1, 5.8, 7.7], "HSE06-D3(BJ)": [4.7, 7.2, 8.8], "ωB97M-V": [4.7, 7.1, 8.7], "spread": [3.2, 2.7, 2.2]}}}, "fastest_reaction_by_r²SCAN+rVV10_at_250_C": {"equation": "OH* + aniline → NHPh* + H₂O", "doubts": ["Some of these results are doubtful; see the notes after them."], "sort": "condensation of its N–H with the face's O–H group", "lengths_at_its_top_Å": {"N–H, parting": 1.34, "O–H, parting": 1.34, "Si–N, forming": 1.85, "H–O, forming": 1.18}, "desorption_barrier_of_the_by_product_eV": {"r²SCAN+rVV10": 0.5, "rev-vdW-DF2": 0.38, "optB88-vdW": 0.46, "HSE06-D3(BJ)": 0.39, "ωB97M-V": 0.47, "spread": "0.12 eV (24%)"}, "vibrations": "calculated", "log10_prefactor_per_second_at_250_C": 11.8, "notes_on_the_results": {"doubts": ["An approximate top stands in for its transition state, so its rate is rough.", "Its top is a saddle that a separate search of ours found, and wasn't converged again here."]}}, "other_reactions": [{"equation": "aniline → NHPh* + H*, by N–H scission, opening one of the face's Si–O bonds", "r²SCAN+rVV10": {"reaction_energy_eV": -0.46}, "notes_on_the_results": {"doubts": ["At 250 °C its product mostly falls back."]}}]}}, "inhibitor_layers": {"O-covered W": {"form": "a layer of C₆H₆N from aniline, held by N–W bonds (aniline → C₆H₆N* + ½ H₂)", "molecules_in_the_cell": 6, "molecules_per_nm2": 3.5, "height_Å": 4.8, "bonds_to_the_face": {"N–W": {"for_each_molecule": 2.0, "mean_Å": 2.19}}, "share_of_the_face_hidden_from_above": 0.97, "widest_opening_from_above_Å": 0.4, "widest_opening_with_one_missing_Å": 4.4, "energy_of_adding_the_first_eV": {"r²SCAN+rVV10": -1.37, "rev-vdW-DF2": -1.18, "optB88-vdW": -1.26, "spread": "0.19 eV (14%)"}}, "SiO₂": {"form": "a layer of C₆H₆N from aniline, held by N–Si bonds, in place of some of the face's OH (aniline + OH* → C₆H₆N* + H₂O)", "molecules_in_the_cell": 5, "molecules_per_nm2": 3.4, "height_Å": 3.9, "bonds_to_the_face": {"N–Si": {"mean_Å": 1.7}}, "hydrogen_bonds": {"the face's O–H to its N": {"for_each_molecule": 0.2, "mean_Å": 1.78}, "its N–H to the face's O": {"for_each_molecule": 0.2, "mean_Å": 2.17}}, "share_of_the_face_hidden_from_above": 0.81, "widest_opening_from_above_Å": 3.2, "widest_opening_with_one_missing_Å": 4.3, "energy_of_adding_the_first_eV": {"r²SCAN+rVV10": 0.11, "rev-vdW-DF2": 0.12, "optB88-vdW": -0.07, "HSE06-D3(BJ)": -0.05, "ωB97M-V": 0.0, "spread": "0.19 eV (173%)"}, "notes_on_the_results": {"doubts": ["By r²SCAN+rVV10 this form wouldn't be taken up in 100 s at 100 Pa and then stay for a second, between 100 and 300 °C, so the layer may not form.", "At 200 °C, with the inhibitor at 100 Pa and what it gives off at 0.1 Pa, this layer's free energy is about 0.4 eV a cell above that of a layer of 1 molecule, by r²SCAN+rVV10 and a lone molecule's thermal terms. So it would fill only with more of the inhibitor, or less of that gas."]}}}, "precursor_on_a_full_layer": {"O-covered W": {"cell": "1.70 nm², with 186 atoms in the slab and its layer, 2×2 k-points and a cutoff of 540 eV", "not_searched": ["No attack on the inhibitor was searched, since none of the usual sorts suits it and this precursor.", "The clean face's reaction Ru(tmm)(CO)₃ → Ru(CO)₃* + tmm* wasn't searched here.", "The clean face's reaction Ru(tmm)(CO)₃ → C₇H₅O₃Ru* + H*, by C–H scission, on the face's metal atoms wasn't searched here."], "whole_molecule": {"held_by": "no bond or hydrogen bond, going by distances", "shortest_distances_Å": {"its C to an inhibitor's H": 2.64}, "height_of_its_Ru_above_the_undisturbed_layer's_highest_heavy_atom_Å": 3.5, "bader_charge_of_the_bound_molecule_e": -0.01, "binding_energy_eV": {"r²SCAN+rVV10": -0.47, "rev-vdW-DF2": -0.37, "optB88-vdW": -0.55, "spread": "0.18 eV (38%)"}, "vibrations": "estimated", "desorption": {"log10_rate_constant_per_second": {"r²SCAN+rVV10": ["at once", "at once", "at once"], "rev-vdW-DF2": ["at once", "at once", "at once"], "optB88-vdW": [12.4, "at once", "at once"]}}}}, "SiO₂": "It wasn't calculated, since this layer isn't shown to stay at any of these temperatures, by any of the methods."}, "precursor_on_a_layer_with_one_molecule_missing": {"O-covered W": {"cell": "1.70 nm², with 173 atoms in the slab and its layer, 2×2 k-points and a cutoff of 540 eV", "whole_molecule": {"held_by": "no bond or hydrogen bond, going by distances", "shortest_distances_Å": {"its H to the face's O": 2.4}, "height_of_its_Ru_above_the_undisturbed_layer's_highest_heavy_atom_Å": 0.3, "bader_charge_of_the_bound_molecule_e": -0.02, "binding_energy_eV": {"r²SCAN+rVV10": -0.98, "rev-vdW-DF2": -0.82, "optB88-vdW": -1.13, "spread": "0.31 eV (32%)"}, "vibrations": "estimated", "desorption": {"log10_prefactor_per_second_at_250_C": 17.6, "log10_rate_constant_per_second": {"r²SCAN+rVV10": [7.2, 9.2, 10.5], "rev-vdW-DF2": [9.1, 10.7, 11.8], "optB88-vdW": [5.4, 7.8, 9.3], "spread": [3.7, 2.9, 2.5]}}}, "reactions": "No attack on the inhibitor was searched, since none of the usual sorts suits it and this precursor. The clean face's reaction Ru(tmm)(CO)₃ → Ru(CO)₃* + tmm* wasn't searched here. The clean face's reaction Ru(tmm)(CO)₃ → C₇H₅O₃Ru* + H*, by C–H scission, on the face's metal atoms wasn't searched here. The products of scission of its Ru–CO bond didn't keep their bonds as DFT relaxed them."}, "SiO₂": "It wasn't calculated, since this layer isn't shown to stay at any of these temperatures, by any of the methods."}, "comparison": {"about": "These are calculated steps on ideal slabs, and no forecast of whether or where a film grows, even where the methods agree. A rule that we built on such steps called 22 of 50 published cases of selective deposition rightly (44%), where always saying “no selectivity” gets 25. What follows comes from the same states as the rates above. The precursor's uptake is how often an empty site gains it for at least a second. Where the bound molecule stays that long, every collision is assumed to count, less any that a calculated saddle before that state turns back. Otherwise it's the collisions times the chance of its likeliest reaction that leaves its central atom there. It has a range where a product can fall back or carry that atom off, or where the whole molecule, if it ignored its neighbours, would fill most sites but leaves within a second, as the further step that uses that state up takes a second or no time. Where r²SCAN+rVV10 has a by-product leave within that second, its calculated exit is the further step, and gives no range. By our own criterion the inhibitor stays where a lone molecule takes the layer's form within 100 s at 100 Pa, and then can't return to the gas within a second. A form that loses an H to a metal, or an acidic one to a bare metallic nitride's N or a metal's adsorbed O (whose hop to the metal is assumed), stays instead unless it's over 0.2 eV uphill in free energy, with that H adsorbed or gone as H₂ at 0.1 Pa, and always where we lack the H's energy. The layer is then taken to be complete, unless heat removes one of its molecules, or takes one over the top of a scission on a metal (other than a β hydrogen's), within a second, which may only thin it, and the precursor then has no rate. Nor has it where a form that wouldn't last crosses such a top, or loses one of two fragments other than H, sooner than it returns to the gas. Otherwise, where no form stays the surface is taken to be clean, though a few molecules may still break there, and where only another form does, whose layer wasn't calculated, the precursor has no rate. A layer is full by our own cut-off on what a further molecule gains, and a missing molecule's site is as it was before the inhibitor came. Further bonds, cross-links and reactions of a molecule's leftover ligands are left out, and only a few sorts of loss were searched. A form that has given off a by-product is assumed not to return, though on a hydroxylated oxide it might, by taking a neighbouring OH's proton.", "the_inhibitor's_fate": {"O-covered W": {"note": "These leave out its decomposition, which has no calculated rate.", "r²SCAN+rVV10": ["stays unless it decomposes", "stays unless it decomposes", "stays unless it decomposes"], "rev-vdW-DF2": ["stays unless it decomposes", "stays unless it decomposes", "stays unless it decomposes"], "optB88-vdW": ["stays unless it decomposes", "stays unless it decomposes", "stays unless it decomposes"]}, "SiO₂": {"r²SCAN+rVV10": ["reacts too slowly to stay", "reacts too slowly to stay", "reacts too slowly to stay"], "rev-vdW-DF2": ["reacts too slowly to stay", "reacts too slowly to stay", "reacts too slowly to stay"], "optB88-vdW": ["reacts too slowly to stay", "reacts too slowly to stay", "reacts too slowly to stay"], "HSE06-D3(BJ)": ["reacts too slowly to stay", "reacts too slowly to stay", "reacts too slowly to stay"], "ωB97M-V": ["reacts too slowly to stay", "reacts too slowly to stay", "reacts too slowly to stay"]}}, "log10_of_the_precursor's_uptake_on_O-covered W_over_that_on_SiO₂": {"without the inhibitor": {"r²SCAN+rVV10": ["4.8 to 7.6", "2.6 to 8.0", "1.7 to 9.4"], "rev-vdW-DF2": ["0.6 to 7.8", "0.5 to 7.9", "0.5 to 8.5"], "optB88-vdW": ["-2.0 to 4.0", "-1.5 to 4.9", "-1.1 to 6.0"], "spread": [6.8, 4.1, 3.4]}}, "at_250_C": {"the inhibitor": "By r²SCAN+rVV10, on O-covered W the inhibitor stays unless it decomposes, and on SiO₂ it reacts too slowly to stay. On O-covered W the layer's form lasts only if the H that it loses is carried off. On O-covered W no rate is given for the layer's loss by heat or H₂. On SiO₂ the inhibitor would react in about 10^4.9 s, so a longer dose or a slightly lower barrier would leave some of it. On SiO₂ the inhibitor's own barrier is rough, as its top is no saddle.", "without the inhibitor": "By r²SCAN+rVV10, on O-covered W the precursor is taken up by reacting (Ru(tmm)(CO)₃ → Ru(CO)₃* + tmm*), at about 10^-1 s⁻¹, or at about 10^4 s⁻¹ if the product of another path (Ru(tmm)(CO)₃ → Ru(tmm)(CO)₂* + CO*), which can fall back, is used up at once. On O-covered W part of that reaction's way has no calculated top, so the rate may be too high. On O-covered W that reaction may have an easier way than the one that is given, so the rate may be too low. On SiO₂ the precursor is taken up by reacting (O–H* + Ru(tmm)(CO)₃ → O–Ru(CO)₃(tmm·H)*), at about 10^-4 s⁻¹. Its calculated uptake is at least tenfold faster on O-covered W by r²SCAN+rVV10, but left undecided between the two by rev-vdW-DF2 and optB88-vdW."}}, "run_times": {"about": "Measured hours of all the calculations that this pair draws on, most of which other records share. A card is a GPU.", "programs": ["dft", "dft", "PET-MAD-S 1.6.0", "dft-python", "simple-dftd3 1.7"], "r²SCAN+rVV10": {"core_hours": 2077.79}, "rev-vdW-DF2": {"core_hours": 203.76}, "optB88-vdW": {"core_hours": 235.1}, "HSE06-D3(BJ)": {"core_hours": 3.92, "card_hours": 0.13}, "ωB97M-V": {"core_hours": 11.46, "card_hours": 0.27}, "searches, and other runs": {"core_hours": 535.74, "card_hours": 0.23}}}